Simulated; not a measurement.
{"formula": "Ba4InSi", "space_group": "P-1", "property": "relaxed structure and formation energy", "method": {"name": "r²SCAN", "program": "dft", "known_error": "On alloys and other crystals with few anions or none in our tests, it missed measured formation enthalpies by 0.05 eV per atom and volumes by 1.5% on average. Its competing phases and elements may have used any of our builds. Put on one zero, their energies agreed within 0.13 meV per atom in nine of ten, but about one magnetic run in fifty ended in another state."}, "notes": ["A learned potential took the relaxation's first steps, and DFT finished it. No distortion of lower symmetry was looked for, except any that an order of spins or orbitals brings, so the crystal may be unstable against one.", "The hull is built from a list of measured and predicted phases of these elements, in the same method. Most of those were relaxed by a learned potential and then loosely by DFT, which in a few left the potential's cell as it was.", "The states at the Fermi level are averaged over about 0.1 eV.", "A label such as Ba1 counts that element's sites, in the structure's order.", "The formation energy is relative to bcc Ba, tetragonal In and diamond Si.", "Our list of phases has no other structure of this formula, so none was compared."], "caution": "Some of these results are doubtful; see the notes after them.", "structure": {"cell": {"a": 6.939, "b": 8.805, "c": 9.714, "alpha": 113.29, "beta": 103, "gamma": 96.59}, "sites": [["Ba", "2i", 0.031, 0.2734, 0.463], ["Ba", "2i", 0.0991, 0.2154, 0.8505], ["Ba", "2i", 0.3917, 0.6113, 0.2606], ["Ba", "2i", 0.4327, 0.0836, 0.2103], ["In", "2i", 0.2025, 0.6451, 0.8712], ["Si", "2i", 0.3184, 0.9951, 0.4932]], "relaxed_in": "r²SCAN", "before_relaxation": {"source": "a calculated one from the Alexandria database", "space_group": "C2/c", "cell": {"a": 10.581, "b": 15.575, "c": 7.471, "beta": 117.23}, "sites": [["Ba", "8f", 0.1142, 0.1681, 0.0702], ["Ba", "8f", 0.2136, 0.4359, 0.3092], ["In", "4e", 0, 0.6324, 0.25], ["Si", "4e", 0, 0.001, 0.25]]}}, "values": {"formation_energy_eV_per_atom": -0.41, "energy_above_hull_meV_per_atom": 34, "cohesive_energy_eV_per_atom": 2.95, "band_gap_eV": 0.0, "states_at_fermi_level_per_eV_per_atom": 0.35, "unenhanced_sommerfeld_coefficient_mJ_per_K2_per_mol_of_atoms": 0.82, "density_g_per_cm3": 4.44, "volume_Å3_per_atom": 43.1, "magnetic_order": "ferrimagnetic", "kind_of_order_is_decided_in_this_method": true, "net_moment_μB_per_formula_unit": 0.01, "dimensions_of_bonding": 3, "is_polar": false, "nearest_neighbours_Å": {"Si–Si": 2.48, "Ba–Si": 3.36, "Ba–In": 3.66}, "neighbours": {"Ba1": "2 Si at 3.39 and 3.40 Å, 2 In at 3.66 and 3.82 Å and 7 Ba at 3.86 to 4.35 Å", "Ba2": "2 Si at 3.54 and 3.98 Å, 2 In at 3.69 and 3.70 Å and 8 Ba at 3.93 to 4.41 Å", "Ba3": "2 Si at 3.38 and 3.41 Å (43° apart), 3 In (1 at 3.86, 1 at 3.93 and 1 at 4.12 Å) and 6 Ba at 3.99 to 4.36 Å", "Ba4": "2 Si at 3.36 and 3.37 Å, 2 In at 3.71 and 3.80 Å and 9 Ba at 4.06 to 4.54 Å", "In": "9 Ba at 3.66 to 4.12 Å", "Si": "1 Si at 2.48 Å and 8 Ba (7 at 3.36 to 3.54 and 1 at 3.98 Å)"}, "lowest_mixture_of_other_formulas": [{"formula": "Ba2Si", "space_group": "Pnma", "share_of_atoms": 0.5, "formation_energy_eV_per_atom": -0.448, "structure_is_from": "the Materials Project"}, {"formula": "Ba28In11", "space_group": "Imm2", "share_of_atoms": 0.382, "formation_energy_eV_per_atom": -0.395, "structure_is_by_analogy": true}, {"formula": "BaIn", "space_group": "Cmcm", "share_of_atoms": 0.118, "formation_energy_eV_per_atom": -0.579, "structure_is_from": "the Materials Project"}], "energy_above_that_mixture_meV_per_atom": 34}, "notes_on_the_results": {"notes": ["The crystal's relaxation began in space group C2/c with 12 atoms in the primitive cell, and didn't keep that symmetry.", "DFT often gives a metal weak moments that the real one lacks, so this one's may not be real."]}, "run_times": {"relaxation_and_ground_state": ["The learned potential PET-MAD, first guess at the structure, which DFT may not use (12 atoms): 22 s on 4 vCPUs (AMD EPYC).", "r²SCAN single point (12 atoms, 3×3×3 k-mesh, spin-polarised): 68 s on 4 vCPUs (AMD EPYC).", "r²SCAN single point, 27 runs: from 11 s (12 atoms, 90 k-points, light settings) to 82 s (12 atoms, 200 k-points, spin-polarised) on 16 vCPUs, summing to 17 min.", "r²SCAN relaxation, 14 runs (spin-polarised): from 50 s (12 atoms, 80 k-points, 5 steps) to 5.3 min (24 atoms, 80 k-points, 10 steps) on 16 vCPUs (AMD EPYC), summing to 36 min.", "r²SCAN single point with band energies, 4 runs (12 atoms, 200 k-points, spin-polarised): from 68 s (bands at 30 k-points) to 2.5 min (bands at 294 k-points) on 16 vCPUs (AMD EPYC), summing to 6.0 min.", "Together these used 16 vCPU-hours."]}}